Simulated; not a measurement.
{"formula": "K2Ni2HfSe4", "space_group": "P-1", "property": "refractive index and optical absorption", "method": {"name": "r²SCAN by independent particles, moved to HSE06's gap, without excitons, local fields, phonons or spin–orbit coupling", "program": "dft", "known_error": "We have no test on magnets, and in our tests on 54 other crystals with direct gaps over 1.2 eV, it missed the refractive index measured below the gap by 3% on average."}, "notes": ["HSE06 can open a false gap in a magnetic chalcogenide, pnictide or intermetallic compound of V, Cr, Fe, Co or Ni that is really a metal, or make a real gap far too wide: in one of our tests three times the measured one.", "The onsets share the error of HSE06's gap. In our tests on 44 magnetic insulators of 3d metals, HSE06 missed the measured gap, mostly an edge of absorption, by 0.7 eV on average, and was usually too wide.", "The remaining notes are on the crystal's structure and ground state.", "r²SCAN's large moments can open a gap in a chalcogenide or pnictide of Fe, Co or Ni that is really a metal, as FeSe is, though a real gap may also be over twice as wide.", "r²SCAN can choose the wrong magnetic order, or give one to a crystal that really has none."], "caution": "Some of these results are doubtful; see the notes after them.", "structure": {"cell": {"a": 3.864, "b": 7.459, "c": 7.798, "alpha": 108.54, "beta": 90.53, "gamma": 104.99}, "sites": [["K", "2i", 0.1388, 0.2674, 0.5612], ["Ni", "2i", 0.3456, 0.6196, 0.0063], ["Hf", "1a", 0, 0, 0], ["Se", "2i", 0.1758, 0.3903, 0.1822], ["Se", "2i", 0.4779, 0.957, 0.2249]], "relaxed_in": "r²SCAN", "starting_structure": "a calculated one from the Alexandria database"}, "values": {"refractive_index_at_long_wavelengths": 3.17, "electronic_permittivity": 10.0, "refractive_index_at_589_nm": 3.06, "refractive_index_at_589_nm_by_polarisation": {"at 25° from a": 2.42, "at 25° from c": 2.61, "at 37° from b": 3.96}, "birefringence_at_long_wavelengths": 1.19, "birefringence_at_589_nm": 1.543, "abbe_number": null, "onset_of_direct_absorption_at_1_per_μm_eV": 1.01, "onset_above_band_gap_eV": 0.25, "onset_of_direct_absorption_at_10_per_μm_eV": 1.08, "direct_absorption_at_589_nm_per_μm": 10, "efficiency_of_an_ideal_solar_cell_0.5_μm_thick_by_direct_absorption_percent": 21.7}, "ground_state": {"method": "r²SCAN", "program": "dft", "energy_above_hull_meV_per_atom": 43, "magnetic_order": "antiferromagnetic"}, "notes_on_the_results": {"notes": ["Every transition is moved up by 0.58 eV, which makes the least direct gap 0.76 eV, as in HSE06. That is also its band gap.", "The transition across r²SCAN's least direct gap is weak: its Kane energy 2|p|²/m is 0.03 eV, as a mean over polarisations. The first transition at that point whose mean Kane energy is 1 eV or more lies 1.57 eV higher.", "Some polarisation reaches 1 per μm at 1.00 eV, and at 1.32 eV all of them do, a spread of 0.32 eV. The first polarisation lies at 3° from b and the last perpendicular to the ab plane, 90° apart.", "Up to 8 eV, the mean ε₂, smoothed by 0.1 eV, has peaks of 7.8 at 1.5 eV, 6.6 at 2.9 eV and 6.3 at 6.5 eV.", "Light of 589 nm lies above the direct gap, so the index there is the real part of a complex one, which we haven't tested and which can change fast with the wavelength. The mean index rises by 0.3271 from 656 to 486 nm, for an Abbe number of 6.4, which doesn't count, since the crystal absorbs at or near those wavelengths.", "Sunlight (AM1.5G) offers 56.9 mA/cm² above the band gap of 0.76 eV, of which a film 500 nm thick on a mirror, with no reflection at its front, absorbs 49.4. With only the radiative loss of a perfect absorber with that gap, a film's efficiency would be 21.7%. That is as uncertain as the absorption near the edge.", "The shift exceeds the gap that it corrects, so the strength of the absorption near the edge is uncertain. Where that absorption is strong, the index is uncertain too, even at long wavelengths. In a magnet one shift for all transitions is crude, and those within an ion's own shell, which colour many such crystals, are missing.", "The remaining notes are on the crystal's structure and ground state.", "The crystal's relaxation began in space group C2/m with 9 atoms in the primitive cell, and didn't keep that symmetry.", "Against the structure on which the magnetic orders were first compared, the lowest one's relaxation shifts atoms by up to 0.14 Å.", "The ground state's band edges weren't searched for again with spin–orbit coupling, so its gap with that may be too wide."]}, "run_times": {"this_property": ["HSE06 single point with band energies, 3 runs (18 atoms, 18 k-points, spin-polarised): from 3.1 min (bands at 6 k-points) to 3.8 min (bands at 7 k-points) on 16 vCPUs (Intel Xeon), summing to 11 min.", "PBEsol+U single point, 2 runs (18 atoms, 8 k-points, spin-polarised): 35 to 45 s each on 4 vCPUs (Intel Xeon).", "PBEsol+U search for the lowest filling of the orbitals (18 atoms, 8 k-points, spin-polarised, light settings): 3.4 min on 4 vCPUs (Intel Xeon).", "r²SCAN single point with independent-particle optics (18 atoms, 120 k-points, 60-point k-mesh for the optics, 251 bands, k·p interpolation between the k-points, spin-polarised): 4.5 min on 16 vCPUs (Intel Xeon).", "r²SCAN single point with independent-particle optics (18 atoms, 120 k-points, 1 k-point for the optics, 53 empty bands, spin-polarised): 2.6 min on 16 vCPUs (Intel Xeon).", "Together these used 5.0 vCPU-hours."]}}